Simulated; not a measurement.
{"series": "Monolayers of NbOI₂'s type, with X, Cl and I (Cl and I on alternate bridges, with the metals paired across Cl)", "what_changes": "the element X", "about": "These values are gathered from the members' own records, and the series may have further members that aren't given here. A pair of members is compared in the methods that have both. The methods disagree on it if two put it in opposite orders, each by more than any stated margin, and it's otherwise too close to tell if one is within that margin. Signs are counted likewise. A percentage is null where the mean size is within the margin. Agreement between methods doesn't show that they're right.", "quantities": [{"quantity": "the size of the polarisation along x, in pC/m", "methods_and_checks": ["Plane-wave PAW DFT in VASP, for free-standing layers with static nuclei, each in its method's own structure. Any values in HSE06 or the RPA are instead single points on the r²SCAN+rVV10 structures. Each layer's type of structure is assumed, and it may never have been made in that form. The layer has metal–oxygen chains along x, which halogens bridge along y, in a rectangular cell of 8 atoms. Its polar shift is the metals' along x, from midway between their oxygens. The pairing is the difference between the long and short metal–metal distances along y. The barrier is the top of the path over the polar form, with that form's lattice held. Polarisations, energies and gaps weren't checked against measurements. r²SCAN+rVV10's polar displacements are 21% off those measured in bulk crystals."], "members": [{"member": "NbOClI (Cl and I on alternate bridges, with the metals paired across Cl)", "r²SCAN+rVV10": 119.0, "r²SCAN": 138.0, "PBEsol": 88.0, "HSE06": 117.0, "LDA": 0.0}, {"member": "TaOClI (Cl and I on alternate bridges, with the metals paired across Cl)", "r²SCAN+rVV10": 0.0, "r²SCAN": 0.0, "PBEsol": 0.0, "LDA": 0.0}], "agreement": {"margin": 2.0, "all methods": {"on_each_member's_sign": {"agree": 0, "disagree": 0, "too_close_to_tell": 2}, "on_each_pair's_order": {"agree": 0, "disagree": 0, "too_close_to_tell": 1}}, "r²SCAN against r²SCAN+rVV10": {"on_each_member's_sign": {"agree": 1, "disagree": 0, "too_close_to_tell": 1}, "on_each_pair's_order": {"agree": 1, "disagree": 0}, "mean_difference": 9.5, "mean_absolute_difference_as_percent_of_the_mean_size": 16.0, "mean_absolute_difference_in_changes_between_members_as_percent_of_their_mean_size": 16.0}, "PBEsol against r²SCAN+rVV10": {"on_each_member's_sign": {"agree": 1, "disagree": 0, "too_close_to_tell": 1}, "on_each_pair's_order": {"agree": 1, "disagree": 0}, "mean_difference": -15.5, "mean_absolute_difference_as_percent_of_the_mean_size": 26.1, "mean_absolute_difference_in_changes_between_members_as_percent_of_their_mean_size": 26.1}, "LDA against r²SCAN+rVV10": {"on_each_member's_sign": {"agree": 0, "disagree": 0, "too_close_to_tell": 2}, "on_each_pair's_order": {"agree": 0, "disagree": 0, "too_close_to_tell": 1}, "mean_difference": -59.5, "mean_absolute_difference_as_percent_of_the_mean_size": 100.0, "mean_absolute_difference_in_changes_between_members_as_percent_of_their_mean_size": 100.0}}}, {"quantity": "the energy with no polar shift over the polar form's, on that form's lattice, in meV per cell", "methods_and_checks": ["Plane-wave PAW DFT in VASP, for free-standing layers with static nuclei, each in its method's own structure. Any values in HSE06 or the RPA are instead single points on the r²SCAN+rVV10 structures. Each layer's type of structure is assumed, and it may never have been made in that form. The layer has metal–oxygen chains along x, which halogens bridge along y, in a rectangular cell of 8 atoms. Its polar shift is the metals' along x, from midway between their oxygens. The pairing is the difference between the long and short metal–metal distances along y. The barrier is the top of the path over the polar form, with that form's lattice held. Polarisations, energies and gaps weren't checked against measurements. r²SCAN+rVV10's polar displacements are 21% off those measured in bulk crystals."], "members": [{"member": "NbOClI (Cl and I on alternate bridges, with the metals paired across Cl)", "r²SCAN+rVV10": 21.56, "r²SCAN": 41.7, "PBEsol": 5.21, "LDA": 0.0, "HSE06": 57.35}, {"member": "TaOClI (Cl and I on alternate bridges, with the metals paired across Cl)", "r²SCAN+rVV10": 0.0, "r²SCAN": 0.0, "PBEsol": 0.0, "LDA": 0.0}], "agreement": {"margin": 0.5, "all methods": {"on_each_member's_sign": {"agree": 0, "disagree": 0, "too_close_to_tell": 2}, "on_each_pair's_order": {"agree": 0, "disagree": 0, "too_close_to_tell": 1}}, "r²SCAN against r²SCAN+rVV10": {"on_each_member's_sign": {"agree": 1, "disagree": 0, "too_close_to_tell": 1}, "on_each_pair's_order": {"agree": 1, "disagree": 0}, "mean_difference": 10.1, "mean_absolute_difference_as_percent_of_the_mean_size": 93.4, "mean_absolute_difference_in_changes_between_members_as_percent_of_their_mean_size": 93.4}, "PBEsol against r²SCAN+rVV10": {"on_each_member's_sign": {"agree": 1, "disagree": 0, "too_close_to_tell": 1}, "on_each_pair's_order": {"agree": 1, "disagree": 0}, "mean_difference": -8.17, "mean_absolute_difference_as_percent_of_the_mean_size": 75.8, "mean_absolute_difference_in_changes_between_members_as_percent_of_their_mean_size": 75.8}, "LDA against r²SCAN+rVV10": {"on_each_member's_sign": {"agree": 0, "disagree": 0, "too_close_to_tell": 2}, "on_each_pair's_order": {"agree": 0, "disagree": 0, "too_close_to_tell": 1}, "mean_difference": -10.8, "mean_absolute_difference_as_percent_of_the_mean_size": 100.0, "mean_absolute_difference_in_changes_between_members_as_percent_of_their_mean_size": 100.0}}}, {"quantity": "the polar shift along x, in Å", "methods_and_checks": ["Plane-wave PAW DFT in VASP, for free-standing layers with static nuclei, each in its method's own structure. Any values in HSE06 or the RPA are instead single points on the r²SCAN+rVV10 structures. Each layer's type of structure is assumed, and it may never have been made in that form. The layer has metal–oxygen chains along x, which halogens bridge along y, in a rectangular cell of 8 atoms. Its polar shift is the metals' along x, from midway between their oxygens. The pairing is the difference between the long and short metal–metal distances along y. The barrier is the top of the path over the polar form, with that form's lattice held. Polarisations, energies and gaps weren't checked against measurements. r²SCAN+rVV10's polar displacements are 21% off those measured in bulk crystals."], "members": [{"member": "NbOClI (Cl and I on alternate bridges, with the metals paired across Cl)", "r²SCAN+rVV10": 0.106, "r²SCAN": 0.127, "PBEsol": 0.073, "LDA": -0.001}, {"member": "TaOClI (Cl and I on alternate bridges, with the metals paired across Cl)", "r²SCAN+rVV10": 0.0, "r²SCAN": 0.0, "PBEsol": 0.0, "LDA": 0.0}], "agreement": {"margin": 0.01, "all methods": {"on_each_member's_sign": {"agree": 0, "disagree": 0, "too_close_to_tell": 2}, "on_each_pair's_order": {"agree": 0, "disagree": 0, "too_close_to_tell": 1}}, "r²SCAN against r²SCAN+rVV10": {"on_each_member's_sign": {"agree": 1, "disagree": 0, "too_close_to_tell": 1}, "on_each_pair's_order": {"agree": 1, "disagree": 0}, "mean_difference": 0.0105, "mean_absolute_difference_as_percent_of_the_mean_size": 19.8, "mean_absolute_difference_in_changes_between_members_as_percent_of_their_mean_size": 19.8}, "PBEsol against r²SCAN+rVV10": {"on_each_member's_sign": {"agree": 1, "disagree": 0, "too_close_to_tell": 1}, "on_each_pair's_order": {"agree": 1, "disagree": 0}, "mean_difference": -0.0165, "mean_absolute_difference_as_percent_of_the_mean_size": 31.1, "mean_absolute_difference_in_changes_between_members_as_percent_of_their_mean_size": 31.1}, "LDA against r²SCAN+rVV10": {"on_each_member's_sign": {"agree": 0, "disagree": 0, "too_close_to_tell": 2}, "on_each_pair's_order": {"agree": 0, "disagree": 0, "too_close_to_tell": 1}, "mean_difference": -0.0535, "mean_absolute_difference_as_percent_of_the_mean_size": 100.9, "mean_absolute_difference_in_changes_between_members_as_percent_of_their_mean_size": 100.9}}}, {"quantity": "the gap, in eV", "methods_and_checks": ["Plane-wave PAW DFT in VASP, for free-standing layers with static nuclei, each in its method's own structure. Any values in HSE06 or the RPA are instead single points on the r²SCAN+rVV10 structures. Each layer's type of structure is assumed, and it may never have been made in that form. The layer has metal–oxygen chains along x, which halogens bridge along y, in a rectangular cell of 8 atoms. Its polar shift is the metals' along x, from midway between their oxygens. The pairing is the difference between the long and short metal–metal distances along y. The barrier is the top of the path over the polar form, with that form's lattice held. Polarisations, energies and gaps weren't checked against measurements. r²SCAN+rVV10's polar displacements are 21% off those measured in bulk crystals."], "members": [{"member": "NbOClI (Cl and I on alternate bridges, with the metals paired across Cl)", "r²SCAN+rVV10": 1.026, "r²SCAN": 1.063, "PBEsol": 0.708, "PBEsol with spin–orbit coupling": 0.7, "LDA": 0.644, "HSE06": 1.687}, {"member": "TaOClI (Cl and I on alternate bridges, with the metals paired across Cl)", "r²SCAN+rVV10": 1.131, "r²SCAN": 1.122, "PBEsol": 0.811, "PBEsol with spin–orbit coupling": 0.784, "LDA": 0.784, "HSE06": 1.771}], "agreement": {"margin": 0.02, "all methods": {"on_each_member's_sign": {"agree": 2, "disagree": 0}, "on_each_pair's_order": {"agree": 1, "disagree": 0}}, "r²SCAN against r²SCAN+rVV10": {"on_each_member's_sign": {"agree": 2, "disagree": 0}, "on_each_pair's_order": {"agree": 1, "disagree": 0}, "mean_difference": 0.014, "mean_absolute_difference_as_percent_of_the_mean_size": 2.1, "mean_absolute_difference_in_changes_between_members_as_percent_of_their_mean_size": 43.8}, "PBEsol against r²SCAN+rVV10": {"on_each_member's_sign": {"agree": 2, "disagree": 0}, "on_each_pair's_order": {"agree": 1, "disagree": 0}, "mean_difference": -0.319, "mean_absolute_difference_as_percent_of_the_mean_size": 29.6, "mean_absolute_difference_in_changes_between_members_as_percent_of_their_mean_size": 1.9}, "PBEsol with spin–orbit coupling against r²SCAN+rVV10": {"on_each_member's_sign": {"agree": 2, "disagree": 0}, "on_each_pair's_order": {"agree": 1, "disagree": 0}, "mean_difference": -0.337, "mean_absolute_difference_as_percent_of_the_mean_size": 31.2, "mean_absolute_difference_in_changes_between_members_as_percent_of_their_mean_size": 20.0}, "LDA against r²SCAN+rVV10": {"on_each_member's_sign": {"agree": 2, "disagree": 0}, "on_each_pair's_order": {"agree": 1, "disagree": 0}, "mean_difference": -0.364, "mean_absolute_difference_as_percent_of_the_mean_size": 33.8, "mean_absolute_difference_in_changes_between_members_as_percent_of_their_mean_size": 33.3}, "HSE06 against r²SCAN+rVV10": {"on_each_member's_sign": {"agree": 2, "disagree": 0}, "on_each_pair's_order": {"agree": 1, "disagree": 0}, "mean_difference": 0.65, "mean_absolute_difference_as_percent_of_the_mean_size": 60.3, "mean_absolute_difference_in_changes_between_members_as_percent_of_their_mean_size": 20.0}}}]}